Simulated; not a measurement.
{"formula": "CaYMgAl", "space_group": "P4mm", "property": "Bader charges", "method": {"name": "r²SCAN, with Bader's analysis of the density", "program": "our DFT code", "known_error": "In our tests on over 100 crystals, our DFT code's and VASP's mean charges of an element differed by 0.01 e in the median, and by about 0.3 e at most, in perchlorates, where our DFT code's match a calculation with all the electrons."}, "notes": ["A Bader charge is not an oxidation state: in a salt it's usually smaller, and in an alloy it also counts how the atoms share the space.", "Our own script averages the atoms' charges, and gives any maximum of the density on a bond between two like atoms of a non-metal or metalloid to those atoms.", "Electrons between the atoms, as in an electride, count as an atom's unless the density has a maximum there."], "values": {"mean_charges_e": {"Ca": 1.24, "Y": 1.22, "Mg": -0.71, "Al": -1.74}, "mean_basin_volumes_Å3": {"Ca": 16.3, "Y": 20.8, "Mg": 32.1, "Al": 37.8}}, "structure": {"cell": {"a": 3.727, "c": 7.7}, "sites": [["Ca", "1a", 0, 0, 0], ["Y", "1a", 0, 0, 0.4676], ["Mg", "1b", 0.5, 0.5, 0.7259], ["Al", "1b", 0.5, 0.5, 0.2456]], "relaxed_in": "r²SCAN", "starting_structure": "a calculated one from the Alexandria database"}, "ground_state": {"method": "r²SCAN", "program": "our DFT code", "energy_above_hull_meV_per_atom": 74, "magnetic_order": "none"}, "run_times": {"this_property": ["Our DFT code, r²SCAN single point with Bader charges (4 atoms, 1,960 k-points): 15 s on 4 vCPUs (AMD EPYC)."]}}